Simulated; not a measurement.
{"kind": "a ferroelectric domain wall's energy and its barrier to moving", "material": "AgI", "phase": "wurtzite (P6₃mc), whose non-polar parent has flat hexagonal layers. That phase is assumed, and needn't be the stable one, nor switch in practice", "condition": "a bulk crystal strained across its polar axis, by +3% in both directions, with c relaxed, as in a film", "wall": "180° wall on (21-30), an IDB* with a kink every 2½ cells, whose step moves those kinks", "method": "Plane-wave PAW DFT at 0 K, with no applied field and no zero-point energy, in our DFT code, whose builds are named with the runs below. The main method is r²SCAN+rVV10, on whose forces the structures were relaxed. The periodic cell has 108 sites and two walls, and is 42 Å long. Its first two vectors are the single domain's, and its third was free, under that domain's own stress, so that the energies are enthalpies. The two domains were joined at a plane and relaxed, from 3 starts. The learned potential PET-MAD then relaxed 15 shaken or shifted copies of one wall, and DFT tried 1 of the other forms that it found. The step is a climbing elastic band of 9 images, on which one wall moves by 1.55 Å to its next like place, everywhere at once. PET-MAD relaxed 4 starting paths, and DFT 2 of them, with steps that the potential proposed. All that was done again in r²SCAN and PBEsol, each from its own relaxed crystal. The values in LDA and HSE06 are single points on the main method's structures, stretched to each one's own lattice, which tend to agree better than separate relaxations would. Our DFT code's energies are on a 3×2×1 k-mesh through Γ, where the relaxations had it shifted, at a cutoff of 420 eV (330 in HSE06). Its search for lower electronic states was on for each of those points, which were closed shells, without spin. A real wall moves far more easily, by small nuclei and with the help of heat.", "numerical_checks": "In a few early wurtzites and PbTiO₃, VASP's wall energies and barriers on the same structures lay within 3% of these. In 19 walls a search three times as wide changed no energy by over 0.1%, and lowered no barrier by over 3.4 mJ/m² (7%). In short cells of 17 wurtzites and PbTiO₃ the RPA's wall energies lay 3 to 14% over r²SCAN's, and its barriers within 9%. In AgI, CuI and CuBr its energies were 25 to 290% higher, and its barriers up to 41%. In nine fluorites its energies lay within 3%, but for the Pbca wall's, which were about 10 mJ/m² (35 to 71%) lower, and its barriers were up to 54% higher. In longer cells GaN's values moved by under 1%, and the energy and barrier of PbTiO₃'s 90° wall by 1.5 and 11%.", "series": ["The 180° wall on (21-30), an IDB* with a kink every 2½ cells, whose step moves those kinks, in bulk AgI that is strained across its polar axis, changing the biaxial strain"], "lab_check": "No measured barrier or binding energy was found, nor any directly measured wall energy, so those are unchecked. The main method met five of six marks on walls' structure and gap, which were set beforehand. At GaN's (10-10) wall one domain's Ga layers lie 7.5 pm along c from the other's N layers, against a measured 8 ± 1 (7% less), and the wall expands by 4.7 pm, against 0 ± 4, which is the miss (1.7% of the planes' spacing; Labat et al., doi:10.1021/acsnano.5b03857). That plane is lower than (11-20), as is seen. The gap there is unchanged within 0.4%, where luminescence suggests a fall of 0.55% (arXiv:1607.04036). That met its mark only barely, so small changes of a gap shouldn't be trusted. In GaN with 31% Sc, the steps between facing columns are 2% larger for the metals, and 15% smaller for N, than those imaged in a film that its authors modelled at that share (arXiv:2312.08645).", "doubts": ["Some of these results are doubtful; see the notes after them."], "wall_energy_mJ_per_m2": {"r²SCAN+rVV10": 15.3, "r²SCAN": 29.1, "PBEsol": 33.8, "LDA": 29.1, "HSE06": 75.2}, "energy_of_the_higher_form_that_the_plain_join_relaxed_to_mJ_per_m2": {"r²SCAN+rVV10": 19.7, "LDA": 31.6, "HSE06": 63.7}, "barrier_to_one_step_mJ_per_m2": {"r²SCAN+rVV10": 16.9, "r²SCAN": 12.2, "PBEsol": 19.8, "LDA": 27.6, "HSE06": 9.2}, "agreement": "The methods agree on the sign of the wall's energy, and span 80% of the largest value. The methods agree on the sign of the barrier, and span 67% of the largest value.", "frame": "The wall lies in the xy plane, with the domain A above it and B below, and a step moves it upwards, so that B grows. From the non-polar parent, A's cations are shifted against its anions towards +x, and B's towards −x, and at a 90° wall both towards +z as well. A row is a line of atoms along x.", "in_r²SCAN+rVV10": {"single_domain": {"lattice_Å": {"a": 4.741, "c": 7.237}, "tensile_stress_GPa": {"a": 0.9, "c": 0.0}, "change_of_polarisation_as_the_wall_passes_by_Berry_phases_µC_per_cm2": 37.3}, "expansion_across_the_wall_pm": -16, "offset_of_A's_cation_lattice_from_B's_along_x_and_y_pm": [185, -3], "rows_across_the_wall": {"columns": "element, height above the wall (Å), shift along x (Å) from the middle of its three anions in the basal plane and the two along c", "rows": ["Ag -8.0 -0.755", "Ag -7.5 -0.759", "Ag -6.5 -0.755", "Ag -5.9 -0.760", "Ag -4.9 -0.741", "Ag -4.4 -0.750", "Ag -3.4 -0.740", "Ag -2.8 -0.727", "Ag -1.8 -0.874", "Ag -1.3 -0.841", "Ag -0.3 -0.973", "Ag 0.3 0.973", "Ag 1.3 0.841", "Ag 1.8 0.874", "Ag 2.8 0.727", "Ag 3.4 0.740", "Ag 4.4 0.751", "Ag 4.9 0.741", "Ag 5.9 0.760", "Ag 6.5 0.755", "Ag 7.5 0.759", "Ag 8.0 0.755"]}, "bonds_and_charges": {"about": "An ion's neighbours are the counter-ions within 1.27 times the mean of its three shortest bonds.", "in_a_domain": {"Ag": {"ions_by_number_of_neighbours": {"4": 2}, "shortest_mean_longest_bond_Å": [2.839, 2.846, 2.863], "least_and_most_Bader_charge": [0.35, 0.35]}, "I": {"least_and_most_Bader_charge": [-0.35, -0.35]}}, "within_2.9_Å_of_the_wall": {"Ag": {"ions_by_number_of_neighbours": {"4": 8}, "shortest_mean_longest_bond_Å": [2.829, 2.864, 2.901], "least_and_most_Bader_charge": [0.33, 0.35]}, "I": {"least_and_most_Bader_charge": [-0.35, -0.32]}}, "the_same_at_the_top_of_the_step": {"Ag": {"ions_by_number_of_neighbours": {"3": 1, "4": 6}, "shortest_mean_longest_bond_Å": [2.787, 2.856, 2.906], "least_and_most_Bader_charge": [0.33, 0.36]}, "I": {"least_and_most_Bader_charge": [-0.39, -0.32]}}}, "step": {"wall's_area_in_the_cell_Å2": 90.8, "images'_energies_meV": [0, 11, 16, 64, 96, -7, 96, 70, 38, 9, 0], "share_of_the_step's_dipole_by_formal_charges": [0.0, 0.0, 0.02, 0.09, 0.25, 0.49, 0.76, 0.91, 0.98, 1.0, 1.0], "furthest_move": "Ag, by 1.95 Å", "order": "The cell's 2 moving rows go one after another."}}, "in_r²SCAN": {"lattice_Å": {"a": 4.79, "c": 7.323}, "tensile_stress_GPa": {"a": 1.0, "c": 0.0}, "change_of_polarisation_as_the_wall_passes_by_Berry_phases_µC_per_cm2": 37.0}, "in_PBEsol": {"lattice_Å": {"a": 4.698, "c": 7.194}, "tensile_stress_GPa": {"a": 1.3, "c": 0.0}, "change_of_polarisation_as_the_wall_passes_by_Berry_phases_µC_per_cm2": 39.2}, "band_edges": {"about": "On the k-mesh, with the potentials lined up in the middles of the domains.", "r²SCAN+rVV10": {"gap_of_a_single_domain_eV": 1.824, "gap_of_the_cell_with_walls_eV": 1.797, "shifts_of_its_valence_and_conduction_edges_eV": [-0.02, -0.05]}, "HSE06": {"gap_of_a_single_domain_eV": 2.56, "gap_of_the_cell_with_walls_eV": 2.51, "shifts_of_its_valence_and_conduction_edges_eV": [-0.01, -0.06]}}, "structure_in_r²SCAN+rVV10": {"about": "The atoms within 5.5 Å of the plane where the domains were joined, in Å.", "cell": [[7.237, 0.0, 0.0], [0.0, 12.545, 0.0], [0.002, 4.427, 41.634]], "atoms": ["Ag 2.680 10.772 -5.090", "I -0.181 10.772 -5.110", "Ag -0.912 3.591 -4.051", "I 3.455 3.597 -4.067", "Ag 2.681 6.276 -3.558", "I -0.184 6.287 -3.544", "Ag -0.920 11.707 -2.533", "I 3.447 11.660 -2.504", "Ag 2.706 1.800 -2.008", "I -0.169 1.825 -1.958", "Ag -0.992 7.088 -0.906", "I 3.397 7.198 -0.967", "Ag 2.655 9.907 -0.387", "I -0.209 9.816 -0.525", "Ag -1.018 2.736 0.654", "I 3.363 2.763 0.592", "Ag 4.626 5.337 0.888", "I 0.246 5.310 0.949", "Ag 0.953 10.710 1.927", "I 3.817 10.801 2.066", "Ag 4.600 0.985 2.447", "I 0.212 0.875 2.509", "Ag 0.903 6.274 3.549", "I 3.778 6.248 3.499", "Ag 4.528 8.911 4.074", "I 0.161 8.958 4.045", "Ag 0.928 1.797 5.100", "I 3.792 1.786 5.085"]}, "notes_on_the_results": {"doubts": ["The functionals' separate relaxations may have ended in unlike forms of the wall, so part of their spread may come from the search."]}, "run_times": ["r²SCAN+rVV10 relaxation of the unit cell in our DFT code, with starts or steps proposed by the learned potential PET-MAD, and its Berry phases, 2 runs (4 atoms): 38 to 77 s each on 8 vCPUs (AMD EPYC, Intel Xeon).", "r²SCAN+rVV10 relaxations and elastic bands of a clean wall in our DFT code, with starts or steps proposed by the learned potential PET-MAD (108 atoms): 3,811 s on 16 vCPUs (AMD EPYC).", "r²SCAN+rVV10 single points in our DFT code, with a search for lower electronic states (108 atoms): 1,568 s on 16 vCPUs (AMD EPYC 9755).", "LDA relaxation of the unit cell in our DFT code, with starts or steps proposed by the learned potential PET-MAD, and its Berry phases, 2 runs (4 atoms): 58 to 200 s each on 8 vCPUs (Intel Xeon).", "LDA single points in our DFT code, with a search for lower electronic states (108 atoms): 412 s on 16 vCPUs (Intel Xeon Platinum 8488C).", "HSE06 relaxation of the unit cell in our DFT code, with starts or steps proposed by the learned potential PET-MAD, 2 runs (4 atoms): 80 to 90 s each on 8 vCPUs (Intel Xeon).", "HSE06 single points in our DFT code, with a search for lower electronic states (108 atoms): 109 s on one H100.", "r²SCAN relaxation of the unit cell in our DFT code, with starts or steps proposed by the learned potential PET-MAD, and its Berry phases, 2 runs (4 atoms): 41 to 77 s each on 8 vCPUs (AMD EPYC, Intel Xeon).", "r²SCAN relaxations and elastic bands of a clean wall in our DFT code, with starts or steps proposed by the learned potential PET-MAD (108 atoms): 5,368 s on 16 vCPUs (AMD EPYC 9755).", "r²SCAN single points in our DFT code, with a search for lower electronic states (108 atoms): 586 s on 16 vCPUs (Intel Xeon 6975P-C).", "PBEsol relaxation of the unit cell in our DFT code, with starts or steps proposed by the learned potential PET-MAD, and its Berry phases, 2 runs (4 atoms): 32 to 54 s each on 8 vCPUs (AMD EPYC).", "PBEsol relaxations and elastic bands of a clean wall in our DFT code, with starts or steps proposed by the learned potential PET-MAD (108 atoms): 4,579 s on 16 vCPUs (AMD EPYC).", "PBEsol single points in our DFT code, with a search for lower electronic states (108 atoms): 186 s on 16 vCPUs (AMD EPYC)."]}